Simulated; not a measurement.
{"case": "Se in place of Si at the interface of NiSi₂(111) on Si(111), type B", "method": "The results below are calculated by density functional theory, and not measured. Each follows the name of its functional. The learned potential PET-MAD relaxed 188 starting structures. From its lowest and displacements of the best, r²SCAN in our DFT code (PAW, 500 eV, Gaussian smearing of 0.1 eV) relaxed 18 to 0.02 eV/Å on a shifted 3×3 k-mesh, and gave the listed sites' values on 6×6. The slab has a dipole correction. Its two ends are held, at the distance that PET-MAD's relaxation or else the clean cell gave, unless r²SCAN's stress across it was over 0.3 GPa and so reset that. HSE06, also in our DFT code, ran on the whole cell at r²SCAN's structures. Its value is its difference from r²SCAN on 4×4, added to r²SCAN's. Taking that on 3×3 instead moves the energies and shifts that are given by up to 0.03 eV. For 4 of HSE06's sites our DFT code warned that a state with a gap or unpaired electrons might lie lower, which wasn't pursued. Band edges are the bulk crystal's in the same functional, placed in the cell by the potential at its atoms. For the lower density, only each region's lowest site, and any undistorted rival of a distorted one, were relaxed again by r²SCAN in a wider cell, with spin where they had it and values on 3×3. The meshes leave a change of under about 0.03 eV between the densities unresolved. A site has spin only where a moment is given. Nothing has spin–orbit coupling.", "check_against_measurements": "This method failed its check against measurements: r²SCAN missed 14 segregation and partition energies at silicides and germanides by 0.46 eV (root mean square), against 0.28 eV for guessing zero, though nearly all of those rest on one study each and about half weren't at equilibrium. Its shifts at the lowest site missed 22 measured changes in the effective barrier, mostly at unknown densities of dopant, by 0.26 eV, against 0.29 eV for guessing no change, and had the right sign for only 11 of the 15 that were 0.1 eV or more. No measurement tested the segregation energy from the semiconductor's interior, which site is lowest, the barriers themselves, or any value in HSE06 or at the lower density.", "numerical_checks": "In 24 cases at contacts, r²SCAN single points in VASP came within 0.08 eV of our DFT code's for one segregation energy each and any shift, and a finer k-mesh moved those by up to 0.04 eV. A longer search found no lower site for that energy but for a form of Se in Si that only a dense sheet can take. A slab thinner by a fifth moved four dopants' energies at one contact by up to 0.07 eV from the semiconductor's interior and 0.13 eV from the metal's.", "limits": "This is one ordered interface at 0 K, with one dopant atom in each cell. It has no steps, dislocations, vacancies, clusters or second phases, which can dominate a real sample, and nothing tests whether so much of the dopant would dissolve.", "interface": "Calculated figures here are r²SCAN's, unless another method is named. NiSi₂ (fluorite type, space group Fm-3m, with a = 5.39 Å before straining) is laid with its (111) face on Si(111), and its [−1 0 1] direction along the semiconductor's [1 0 −1]. The semiconductor has r²SCAN's own lattice, and the contact is strained to fit it, by +1.1% both along that direction and across it. That leaves it under a mean tension of 2.2 GPa, which a relaxed film lacks. That stress lowers a dopant's energy inside the contact by about 0.07 eV for each 5 Å³ that it adds, and does the opposite for one that shrinks the crystal. The Si ends in a plane of 4 Si. The next plane has 4 Si, and the one over it 4 Ni. The bonds from the semiconductor to the contact, up to 1.2 times the sum of the covalent radii, are 4 Si–Si of 2.36 Å. In type B the silicide is turned by 180° about the normal. Each Ni atom at the interface has seven Si neighbours. The slab has 29 Å of the semiconductor under 14 Å of the contact. The contact's far face is held on the strained crystal's sites, and is bare. Hydrogen closes every bond of the semiconductor's far face. The learned potential PET-MAD searched over where each crystal ends and how the two lie, with single atoms of Ni and Si added or removed, and r²SCAN relaxed 3 of its lowest structures. The lowest with no twin inside the Si was taken. Short anneals with that potential then found no lower arrangement of the same atoms. The search may have missed a lower structure, and kept only abrupt ones, so any mixing or further reaction of the two crystals is left out. The structure wasn't compared with a measured one.", "definitions": "The segregation energy is that of the cell with Se on the lowest site found at the interface, less that with it on the lowest found in one side's interior, both in place of Si. It is negative where the dopant prefers the interface, which reaches from about 4.5 Å under the boundary to 3.4 Å over it. The boundary is the height at which Si, below, meets NiSi₂. The energies in sites count from that lowest site at the interface. Every cell is neutral and has one dopant, so in an interior too the dopants form a sheet. Its carriers can pass to the other side, 1 to 2 nm away, so that reference isn't a bulk crystal's at a set Fermi level. The shift is the doped cell's barrier for electrons less the clean cell's, from the electrostatic potential at the deep atoms of each side, so that it includes any band bending in the first 1 to 2 nm. The barrier for holes changes by as much the other way. A barrier lies between the Fermi level and a band edge of bulk Si, and is negative where the Fermi level is in that band. Se was also tried in place of Ni or as an interstitial, with DFT only where the potential put that near the lowest. Sites that replace different atoms are compared at the chemical potentials that the crystals Si and NiSi₂ set.", "warnings": ["Some of these results are doubtful; see the notes after them."], "dopant_density_in_1e14_per_cm2": 1.95, "segregation_energy_eV": {"from the interior of Si": {"r2SCAN": -1.01, "HSE06": -1.23}, "from the interior of NiSi₂": {"r2SCAN": -1.29, "HSE06": -1.31}}, "electron_barrier_shift_eV": {"r2SCAN": -0.42, "HSE06": -0.5}, "lowest_site_at_the_interface": {"relaxed_in": "r2SCAN", "place": "the first atomic layer of NiSi₂", "sort": "in place of Si", "height_over_the_boundary_A": 0.9, "neighbours": "1 Si at 2.35 Å and 3 Ni at 2.46 to 2.47 Å", "replaces_atom": 79}, "partition_energy_eV": {"inside NiSi₂ less inside Si": {"r2SCAN": 0.29, "HSE06": 0.08}}, "barriers_eV": {"r2SCAN": {"clean": {"for electrons": 0.69, "for holes": 0.09}, "doped": {"for electrons": 0.27, "for holes": 0.51}}, "HSE06": {"clean": {"for electrons": 0.87, "for holes": 0.28}, "doped": {"for electrons": 0.37, "for holes": 0.78}}}, "at_a_lower_density_in_r2SCAN": {"dopant_density_in_1e14_per_cm2": 0.49, "segregation_energy_eV": {"from the interior of Si": -1.13, "from the interior of NiSi₂": -1.33}, "electron_barrier_shift_eV": -0.09, "neighbours_at_the_interface": "1 Si at 2.35 Å and 3 Ni at 2.46 Å"}, "sites": [{"relaxed_in": "r2SCAN", "place": "the interior of Si", "sort": "in place of Si", "height_over_the_boundary_A": -14.6, "neighbours": "4 Si at 2.44 to 2.61 Å", "replaces_atom": 36, "counts_as_the_interface": false, "energy_eV": {"r2SCAN": 1.01, "HSE06": 1.23}, "raises_the_upper_ends_levels_against_the_lowers_by_eV": {"r2SCAN": 0.78}}, {"relaxed_in": "r2SCAN", "place": "the sixth atomic layer of Si", "sort": "in place of Si", "height_over_the_boundary_A": -8.3, "neighbours": "4 Si at 2.45 to 2.59 Å", "replaces_atom": 40, "counts_as_the_interface": false, "energy_eV": {"r2SCAN": 0.93}, "raises_the_upper_ends_levels_against_the_lowers_by_eV": {"r2SCAN": 0.72}}, {"relaxed_in": "r2SCAN", "place": "the third atomic layer of Si", "sort": "in place of Si", "height_over_the_boundary_A": -4.3, "neighbours": "3 Si at 2.47 Å", "replaces_atom": 43, "largest_move_of_another_atom_A": 1.1, "counts_as_the_interface": true, "energy_eV": {"r2SCAN": 0.61, "HSE06": 0.82}, "electron_barrier_shift_eV": {"r2SCAN": -0.7, "HSE06": -0.87}}, {"relaxed_in": "r2SCAN", "place": "the second atomic layer of Si", "sort": "in place of Si", "height_over_the_boundary_A": -2.0, "neighbours": "4 Si at 2.43 to 2.57 Å", "replaces_atom": 77, "counts_as_the_interface": true, "energy_eV": {"r2SCAN": 0.58}, "electron_barrier_shift_eV": {"r2SCAN": -0.7}}, {"relaxed_in": "r2SCAN", "place": "the first atomic layer of Si", "sort": "in place of Si", "height_over_the_boundary_A": -1.3, "neighbours": "4 Si at 2.50 to 2.61 Å", "replaces_atom": 78, "counts_as_the_interface": true, "energy_eV": {"r2SCAN": 0.39}, "electron_barrier_shift_eV": {"r2SCAN": -0.65}}, {"relaxed_in": "r2SCAN", "place": "the first atomic layer of NiSi₂", "sort": "in place of Si", "height_over_the_boundary_A": 0.9, "neighbours": "1 Si at 2.35 Å and 3 Ni at 2.46 to 2.47 Å", "replaces_atom": 79, "counts_as_the_interface": true, "energy_eV": {"r2SCAN": 0.0, "HSE06": 0.0}, "electron_barrier_shift_eV": {"r2SCAN": -0.42, "HSE06": -0.5}}, {"relaxed_in": "r2SCAN", "place": "the interior of NiSi₂", "sort": "in place of Si", "height_over_the_boundary_A": 7.3, "neighbours": "4 Ni at 2.41 to 2.42 Å", "replaces_atom": 105, "counts_as_the_interface": false, "energy_eV": {"r2SCAN": 1.29, "HSE06": 1.31}}, {"relaxed_in": "r2SCAN", "place": "the interior of NiSi₂", "sort": "in place of Si", "height_over_the_boundary_A": 8.8, "neighbours": "4 Ni at 2.39 to 2.44 Å", "replaces_atom": 109, "counts_as_the_interface": false, "energy_eV": {"r2SCAN": 1.34}}], "change_in_an_electrons_potential_energy": {"about": "In r²SCAN, with the dopant on that lowest site: the median over the other atoms in slices of 4 Å, against the deep atoms of Si.", "height_over_the_boundary_A": [-30, -27, -22, -17, -14, -10, -6, -2, 2, 6, 10, 14], "eV": [0.0, 0.0, 0.0, 0.0, 0.0, 0.0, -0.02, 0.0, 0.3, 0.35, 0.42, 0.41]}, "structures": {"about": "Cartesian positions in Å, both relaxed in r²SCAN. The doped one has the lowest site at the interface, and began from PET-MAD's relaxed structure. Atoms count from 1.", "cell": [[7.6993, 0.0, 0.0], [-3.8496, 6.6678, 0.0], [0.0, 0.0, 59.7085]], "boundary_z": 38.21, "held_atoms": [1, 2, 8, 9, 15, 16, 22, 23, 29, 30, 31, 32, 111, 113, 114, 121, 123, 124, 131, 133, 134, 141, 143, 144], "clean": ["Si 3.845 2.228 7.995", "Si 5.770 3.340 8.754", "Si -1.931 3.341 11.108", "Si -0.007 4.453 11.895", "Si -0.009 4.453 14.251", "Si 1.916 5.565 15.037", "Si 1.914 5.565 17.394", "Si 1.922 5.563 7.995", "Si -0.003 0.006 8.755", "Si 7.693 0.007 11.109", "Si 1.918 1.119 11.895", "Si 1.916 1.119 14.252", "Si 3.841 2.231 15.037", "Si 3.839 2.231 17.394", "Si -0.003 2.229 7.996", "Si 1.921 3.341 8.756", "Si 1.919 3.341 11.110", "Si 3.843 4.453 11.896", "Si 3.841 4.453 14.252", "Si -1.934 5.565 15.037", "Si -1.935 5.565 17.394", "Si -1.929 5.562 7.995", "Si 3.846 0.006 8.754", "Si 3.843 0.007 11.109", "Si 5.767 1.119 11.895", "Si 5.766 1.119 14.251", "Si -0.009 2.231 15.037", "Si -0.011 2.231 17.394", "H 3.842 2.230 6.500", "H 1.920 5.561 6.500", "H 0.000 2.229 6.501", "H -1.929 5.562 6.500", "Si 7.688 0.009 18.180", "Si 7.686 0.010 20.537", "Si 1.911 1.121 21.322", "Si 1.910 1.122 23.679", "Si 3.834 2.234 24.465", "Si 3.832 2.234 26.822", "Si 5.756 3.346 27.607", "Si 5.755 3.346 29.964", "Si -0.020 4.458 30.750", "Si -0.023 4.459 33.107", "Si 1.902 5.571 33.892", "Si 5.763 3.343 18.180", "Si -1.938 3.343 20.537", "Si -0.013 4.455 21.322", "Si -0.015 4.456 23.679", "Si 1.909 5.567 24.465", "Si 1.907 5.568 26.822", "Si 7.681 0.012 27.607", "Si 7.680 0.012 29.964", "Si 1.905 1.124 30.750", "Si 1.902 1.125 33.107", "Si 3.826 2.237 33.892", "Si 3.839 0.009 18.180", "Si 3.837 0.010 20.537", "Si 5.761 1.121 21.322", "Si 5.759 1.122 23.679", "Si -0.016 2.233 24.465", "Si -0.018 2.234 26.822", "Si 1.907 3.346 27.607", "Si 1.905 3.346 29.964", "Si 3.829 4.458 30.750", "Si 3.827 4.459 33.107", "Si -1.948 5.571 33.892", "Si 1.914 3.343 18.180", "Si 1.912 3.344 20.536", "Si 3.836 4.455 21.322", "Si 3.834 4.456 23.679", "Si -1.941 5.567 24.465", "Si -1.943 5.568 26.822", "Si 3.831 0.012 27.607", "Si 3.830 0.012 29.964", "Si 5.754 1.124 30.750", "Si 5.752 1.125 33.107", "Si -0.023 2.237 33.892", "Si 1.907 5.567 36.251", "Si 7.682 0.010 37.032", "Si 7.652 0.027 39.392", "Ni 1.877 5.584 40.234", "Si 1.863 5.592 42.462", "Si 1.875 1.140 40.777", "Ni -0.063 4.481 43.215", "Si 3.831 2.233 36.251", "Si 5.757 3.344 37.032", "Si 5.728 3.361 39.393", "Ni 3.802 2.250 40.234", "Si 3.788 2.258 42.462", "Si -0.050 4.474 40.777", "Ni 1.862 1.147 43.215", "Si -1.943 5.567 36.251", "Si 3.832 0.010 37.032", "Si 3.803 0.027 39.393", "Ni -1.973 5.584 40.235", "Si -1.987 5.591 42.462", "Si 5.725 1.140 40.777", "Ni 3.787 4.481 43.215", "Si -0.018 2.233 36.251", "Si 1.907 3.344 37.032", "Si 1.878 3.361 39.392", "Ni -0.048 2.250 40.234", "Si -0.062 2.258 42.462", "Si 3.800 4.474 40.777", "Ni 5.712 1.147 43.215", "Si 5.732 1.135 45.525", "Si 1.866 3.367 43.935", "Ni 3.811 0.021 46.274", "Si 3.834 0.008 48.603", "Si -0.035 2.242 47.041", "Ni -1.935 5.562 49.360", "Si -1.929 5.558 51.691", "Si 5.766 1.115 50.157", "Ni 3.845 4.446 52.450", "Si 3.846 0.001 53.209", "Si 3.808 4.469 45.525", "Si 3.790 0.034 43.935", "Ni 1.886 3.355 46.274", "Si 1.909 3.342 48.603", "Si -1.960 5.576 47.041", "Ni -0.011 2.228 49.360", "Si -0.004 2.224 51.691", "Si 3.842 4.449 50.157", "Ni 5.770 1.112 52.450", "Si 1.921 3.335 53.209", "Si 1.883 1.135 45.525", "Si 5.715 3.368 43.935", "Ni 7.661 0.022 46.274", "Si 7.684 0.008 48.603", "Si 3.814 2.242 47.041", "Ni 1.914 5.561 49.360", "Si 1.920 5.558 51.691", "Si 1.917 1.115 50.157", "Ni -0.004 4.446 52.450", "Si 7.695 0.001 53.209", "Si -0.042 4.468 45.525", "Si 7.640 0.033 43.935", "Ni 5.736 3.355 46.274", "Si 5.759 3.342 48.603", "Si 1.890 5.576 47.041", "Ni 3.839 2.228 49.360", "Si 3.845 2.224 51.691", "Si -0.008 4.449 50.157", "Ni 1.921 1.112 52.450", "Si 5.771 3.335 53.209"], "doped": ["Si 3.845 2.228 7.913", "Si 5.770 3.340 8.672", "Si -1.934 3.342 11.027", "Si -0.010 4.455 11.813", "Si -0.014 4.457 14.170", "Si 1.910 5.568 14.955", "Si 1.906 5.570 17.312", "Si 1.922 5.563 7.913", "Si -0.003 0.006 8.673", "Si 7.691 0.008 11.028", "Si 1.915 1.121 11.814", "Si 1.912 1.123 14.170", "Si 3.835 2.234 14.956", "Si 3.831 2.237 17.313", "Si -0.003 2.229 7.914", "Si 1.921 3.341 8.674", "Si 1.916 3.343 11.029", "Si 3.840 4.454 11.814", "Si 3.836 4.456 14.171", "Si -1.939 5.568 14.955", "Si -1.943 5.570 17.312", "Si -1.929 5.562 7.913", "Si 3.846 0.006 8.672", "Si 3.841 0.009 11.027", "Si 5.765 1.121 11.813", "Si 5.761 1.123 14.170", "Si -0.014 2.235 14.955", "Si -0.018 2.237 17.312", "H 3.842 2.230 6.418", "H 1.920 5.561 6.419", "H 0.000 2.229 6.419", "H -1.929 5.562 6.418", "Si 7.680 0.015 18.096", "Si 7.676 0.017 20.453", "Si 1.900 1.128 21.239", "Si 1.895 1.130 23.596", "Si 3.820 2.243 24.376", "Si 3.816 2.245 26.731", "Si 5.737 3.355 27.521", "Si 5.731 3.355 29.877", "Si -0.040 4.470 30.636", "Si -0.044 4.473 32.981", "Si 1.865 5.575 33.795", "Si 5.755 3.349 18.098", "Si -1.948 3.351 20.455", "Si -0.025 4.463 21.242", "Si -0.029 4.465 23.600", "Si 1.896 5.577 24.384", "Si 1.892 5.579 26.742", "Si 7.664 0.023 27.532", "Si 7.660 0.025 29.892", "Si 1.887 1.137 30.674", "Si 1.885 1.141 33.035", "Si 3.804 2.251 33.838", "Si 3.830 0.014 18.098", "Si 3.826 0.017 20.455", "Si 5.751 1.128 21.239", "Si 5.747 1.130 23.596", "Si -0.030 2.242 24.384", "Si -0.034 2.244 26.742", "Si 1.893 3.355 27.521", "Si 1.891 3.356 29.877", "Si 3.810 4.468 30.674", "Si 3.806 4.468 33.035", "Si -1.955 5.576 33.795", "Si 1.905 3.349 18.098", "Si 1.901 3.351 20.455", "Si 3.825 4.463 21.239", "Si 3.821 4.466 23.596", "Si -1.955 5.577 24.384", "Si -1.960 5.579 26.742", "Si 3.815 0.026 27.521", "Si 3.811 0.030 29.877", "Si 5.733 1.138 30.676", "Si 5.726 1.141 33.037", "Si -0.044 2.268 33.795", "Si 1.828 5.562 36.152", "Si 7.646 0.032 36.704", "Se 7.632 0.040 39.050", "Ni 1.884 5.614 40.194", "Si 1.893 5.612 42.438", "Si 1.900 1.178 40.895", "Ni -0.067 4.484 43.103", "Si 3.797 2.255 36.202", "Si 5.714 3.360 37.013", "Si 5.699 3.372 39.393", "Ni 3.780 2.265 40.251", "Si 3.786 2.260 42.497", "Si -0.074 4.489 40.690", "Ni 1.873 1.155 43.258", "Si -1.931 5.562 36.154", "Si 3.798 0.042 37.013", "Si 3.781 0.049 39.393", "Ni -2.026 5.616 40.190", "Si -2.022 5.613 42.432", "Si 5.660 1.178 40.889", "Ni 3.786 4.468 43.259", "Si -0.051 2.306 36.152", "Si 1.880 3.362 37.016", "Si 1.860 3.373 39.399", "Ni -0.069 2.231 40.194", "Si -0.064 2.223 42.438", "Si 3.781 4.436 40.895", "Ni 5.699 1.155 43.255", "Si 5.733 1.135 45.554", "Si 1.847 3.379 43.948", "Ni 3.818 0.004 46.278", "Si 3.841 -0.001 48.609", "Si -0.031 2.240 47.049", "Ni -1.934 5.561 49.364", "Si -1.929 5.558 51.691", "Si 5.767 1.115 50.161", "Ni 3.845 4.446 52.450", "Si 3.846 0.001 53.209", "Si 3.812 4.461 45.556", "Si 3.787 0.022 43.947", "Ni 1.878 3.361 46.279", "Si 1.909 3.343 48.607", "Si -1.956 5.575 47.046", "Ni -0.007 2.225 49.366", "Si -0.004 2.224 51.691", "Si 3.843 4.447 50.161", "Ni 5.770 1.112 52.450", "Si 1.921 3.335 53.209", "Si 1.893 1.136 45.555", "Si 5.725 3.377 43.947", "Ni 7.665 0.020 46.279", "Si 7.689 0.005 48.612", "Si 3.818 2.241 47.032", "Ni 1.919 5.560 49.365", "Si 1.920 5.558 51.691", "Si 1.919 1.115 50.161", "Ni -0.004 4.446 52.450", "Si 7.695 0.001 53.209", "Si -0.039 4.467 45.480", "Si 7.635 0.037 43.954", "Ni 5.755 3.359 46.278", "Si 5.770 3.341 48.609", "Si 1.894 5.575 47.049", "Ni 3.841 2.227 49.349", "Si 3.845 2.224 51.691", "Si -0.007 4.448 50.161", "Ni 1.921 1.112 52.450", "Si 5.771 3.335 53.209"]}, "notes_on_the_results": {"warnings": ["On some of the other sites r²SCAN's Fermi level reaches a band edge, which limits their shifts.", "A form of the main sites' sort that r²SCAN puts up to 0.2 eV lower was set aside, in which an atom beside Se bonds to one beside its copy in the next cell. Where such forms were tried in a wider cell of bulk-like Si, they didn't survive."]}, "run_times": ["r²SCAN relaxation in our DFT code, 21 runs (144 atoms): 118 to 359 s each on 16 vCPUs (AMD EPYC).", "search of the dopant's sites with the learned potential PET-MAD (144 atoms): 603 s on 16 vCPUs (AMD EPYC).", "r²SCAN single point in our DFT code, 22 runs (144 atoms): 85 to 436 s each on 16 vCPUs (AMD EPYC).", "HSE06 single point in our DFT code, 10 runs (144 atoms): 219 to 436 s each on 32 vCPUs (AMD EPYC).", "r²SCAN relaxation in our DFT code, 4 runs (576 atoms): 693 to 999 s each on 60 vCPUs (Intel Xeon).", "r²SCAN single point in our DFT code, 4 runs (576 atoms): 798 to 1,007 s each on 60 vCPUs (Intel Xeon).", "r²SCAN band edges of a bulk crystal in our DFT code, 2 runs (2 atoms): 5 s each on 16 vCPUs (AMD EPYC).", "HSE06 band edges of a bulk crystal in our DFT code (2 atoms): 7 s on 16 vCPUs (AMD EPYC)."]}